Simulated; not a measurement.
{"formula": "RbAg3S2", "space_group": "C2/m", "property": "electric field gradients and quadrupole couplings", "method": {"name": "r²SCAN", "program": "dft", "known_error": "In our tests on 74 crystals, 83 quadrupole couplings of various elements lay typically 10% from the measured ones, and within 25% four times in five, though small ones can be far off."}, "notes": ["The gradients are for atoms at rest. Vzz is the tensor's principal value of largest size. A coupling is the size of eQVzz/h, for the isotope's tabulated quadrupole moment Q (Stone, IAEA, INDC(NDS)-0833, 2021). A site's number counts its element's sites in the structure's order.", "The remaining notes are on the crystal's structure and ground state.", "r²SCAN puts Cu's and Ag's filled d levels too high, so such a compound's gap is typically 0.6 to 1.1 eV too narrow, and can close."], "caution": "Some of these results are doubtful; see the notes after them.", "values": {"sites": {"Rb": {"Vzz_1e21_V_per_m2": -2.29, "asymmetry": 0.5, "Vzz_axis": "at 41° to its shortest bond (to S)", "isotope": "87Rb", "quadrupole_coupling_size_MHz": 7.39, "highest_NQR_line_MHz": 3.85}, "Ag1": {"Vzz_1e21_V_per_m2": 13.3, "asymmetry": 0.27}, "Ag2": {"Vzz_1e21_V_per_m2": -12.7, "asymmetry": 0.5}, "Ag3": {"Vzz_1e21_V_per_m2": 12.2, "asymmetry": 0.17}, "S1": {"Vzz_1e21_V_per_m2": 1.93, "asymmetry": 0.96, "isotope": "33S", "quadrupole_coupling_size_MHz": 3.23, "highest_NQR_line_MHz": 1.85}, "S2": {"Vzz_1e21_V_per_m2": -1.87, "asymmetry": 0.44, "isotope": "33S", "quadrupole_coupling_size_MHz": 3.14, "highest_NQR_line_MHz": 1.62}}}, "structure": {"cell": {"a": 16.073, "b": 4.298, "c": 8.858, "beta": 114.34}, "sites": [["Rb", "4i", 0.1329, 0, 0.0414], ["Ag", "4i", 0.0604, 0, 0.4054], ["Ag", "4i", 0.3111, 0, 0.5865], ["Ag", "4i", 0.4025, 0, 0.3493], ["S", "4i", 0.1967, 0, 0.704], ["S", "4i", 0.4805, 0, 0.773]], "relaxed_in": "r²SCAN", "starting_structure": "a calculated one from the Materials Project"}, "ground_state": {"method": "r²SCAN", "program": "dft", "energy_above_hull_meV_per_atom": 9, "magnetic_order": "none"}, "notes_on_the_results": {"notes": ["Where the asymmetry is near 1, Vzz's sign and axis say little.", "The remaining notes are on the crystal's structure and ground state.", "Another structure of this formula, one from OQMD in space group P-3m1, lies 6 meV per atom below the crystal."]}, "run_times": {"this_property": ["r²SCAN single point with electric field gradients (12 atoms, 144 k-points): 18 s on 4 vCPUs (AMD EPYC)."]}}